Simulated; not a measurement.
{"formula": "W3Si4", "space_group": "I4/mmm", "property": "orbital make-up of the electronic states", "method": {"name": "r²SCAN, with Löwdin's projections of the states", "program": "our DFT code", "known_error": "In our tests on 61 crystals, our DFT code and VASP agreed within 0.05 eV on a centre and 1 point on a share nine times in ten, but another choice of orbitals often changes a share by 10 to 60% of itself, and typically moves a centre by 0.1 eV, or by 0.3 for an early metal's d and 0.7 for a metal's p."}, "notes": ["Our DFT code projects the states on free atoms' orbitals, made orthogonal by Löwdin's method, and our own script averages over energy, so counts and shares are approximate.", "A shell's centre is the mean energy of the middle 80% of its filled states, over all its element's atoms, and its marks are the means around their 10% and 90% points. Its count includes its share of the bonds, so a formally empty shell has one too.", "Energies are from the Fermi level, and states are counted down to −17 eV. A shell may have gaps between its marks, so its centre is a mean and needn't be a level. Weight in a distant band can pull a mark far out, and the centre too.", "Densities of states are of both spins, and are converged to about 5%, except beside narrow peaks and in dips. Those at the Fermi level are averaged over about 0.1 eV, so beside a steep edge they take in its tail.", "The rest of the states lies in shells that aren't named, such as most elements' outer s, or in no orbital, as between the atoms. Most metals' empty p shells aren't projected on, so their neighbours' counts and shares take in part of that weight.", "These states are calculated without spin–orbit coupling, which would split W 5d."], "structure": {"cell": {"a": 3.183, "c": 18.991}, "sites": [["W", "2a", 0, 0, 0], ["W", "4e", 0, 0, 0.2949], ["Si", "4e", 0, 0, 0.1405], ["Si", "4e", 0, 0, 0.4312]], "relaxed_in": "r²SCAN", "starting_structure": "a calculated one from the Alexandria database"}, "values": {"filled_shells": {"W 5d": {"electrons_per_atom": 5.3, "centre_eV": -3.12, "lower_mark_eV": -7.1, "upper_mark_eV": -1.1}, "Si 3p": {"electrons_per_atom": 2.7, "centre_eV": -4.84, "lower_mark_eV": -10.1, "upper_mark_eV": -1.9}}, "states_at_the_fermi_level_per_eV_per_atom": 0.15, "mean_states_per_eV_per_atom_in_ranges_from_the_fermi_level": {"−1.5 to 0 eV": 0.31, "−0.3 to 0 eV": 0.22, "0 to 0.3 eV": 0.15, "0 to 1.5 eV": 0.29}, "shares_at_the_fermi_level_percent": {"W 5d": 74, "Si 3p": 17, "the rest": 9}, "states_at_the_fermi_level_per_eV_per_atom_of_its_element": {"W 5d": 0.26, "Si 3p": 0.045}}, "ground_state": {"method": "r²SCAN", "program": "our DFT code", "energy_above_hull_meV_per_atom": 0, "magnetic_order": "none"}, "notes_on_the_results": {"notes": ["Within 1.5 eV of the Fermi level the density of states, per eV and atom and averaged over about 0.1 eV, is highest (0.62) at the lower end of that range. Within 1.5 eV of the Fermi level it is lowest (0.15) at +0.05 eV."]}, "run_times": {"this_property": ["Our DFT code, r²SCAN single point with density of states (7 atoms, 11×11×11 k-mesh, 21×21×21 k-mesh for the density of states): 14 s on 16 vCPUs (AMD EPYC)."]}}